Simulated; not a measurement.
{"formula": "Ba2ZrS4", "space_group": "I4/mmm", "property": "the gap in a hybrid whose exact exchange follows the crystal's screening at every distance", "method": {"name": "a range-separated dielectric-dependent hybrid, starting from the crystal as relaxed in r²SCAN+rVV10", "program": "dft", "run_in": "DD-RSH-CAM with spin–orbit coupling", "in_general": "DD-RSH-CAM (Chen et al., 2018, Phys. Rev. Materials 2, 073803) has full exact exchange at short range, and at long range a share 1/ε∞, by r²SCAN. Elements beyond Ni bring spin–orbit coupling, except beside some lanthanides. Zero-point motion is omitted. On 37 semiconductors without O or Cu, at measured cells, its mean error was 0.16 eV, and plain HSE06's 0.22. Many oxides' gaps are 0.5 to 1 eV too wide. The DFT code gives the permittivity, the screening and the levels. Our own scripts fit the range, and find the band edges, taking levels between the k-mesh's points from a like hybrid of shorter range.", "caveats": ["Where a band edge is made of d levels whose shell isn't full, DD-RSH-CAM's gap can be far too wide: by 1 to 3 eV in the monoxides from MnO to NiO (Liu et al., 2020, J. Phys.: Condens. Matter 32, 015502). In our tests it is 0.7 eV too wide in TiO₂, whose shell is empty, and in LiCoO₂, whose cobalt has no moment, it is 6.5 eV where HSE06 gives 4.2."]}, "notes": ["Where a band edge is made of d levels whose shell isn't full, DD-RSH-CAM's gap can be far too wide: by 1 to 3 eV in the monoxides from MnO to NiO (Liu et al., 2020, J. Phys.: Condens. Matter 32, 015502). In our tests it is 0.7 eV too wide in TiO₂, whose shell is empty, and in LiCoO₂, whose cobalt has no moment, it is 6.5 eV where HSE06 gives 4.2."], "values": {"band_gap_by_DD-RSH-CAM_in_eV": 1.72, "excess_of_the_least_direct_gap_over_the_band_gap_by_DD-RSH-CAM_in_eV": 0.15, "electronic_permittivity_by_r²SCAN": 6.43, "inverse_range_of_the_screening_in_Å⁻¹": 1.23}, "structure": {"cell": {"a": 4.959, "c": 15.761}, "sites": [["Ba", "4e", 0, 0, 0.3582], ["Zr", "2a", 0, 0, 0], ["S", "4c", 0, 0.5, 0], ["S", "4e", 0, 0, 0.1636]], "relaxed_in": "r²SCAN+rVV10", "starting_structure": "a calculated one from the Materials Project"}, "notes_on_the_results": {"notes": ["The DFT code calculated the crystal as relaxed in r²SCAN+rVV10, with no atom moved, and made its orbitals self-consistent in the dielectric-dependent hybrid DD-RSH-CAM. Here its share of exact exchange falls from 100% at short range to 15.6% at long range, and the rest is PBE's. The share is half way down when two electrons are 0.39 Å apart.", "The share at long range is the inverse of the electronic permittivity, which by perturbation theory in r²SCAN is 6.43, the mean of the principal values 5.97, 6.65 and 6.65.", "The inverse range, μ = 1.23 Å⁻¹, is fitted to the screening, as calculated at 786 wavevectors in the random-phase approximation on r²SCAN's bands.", "Band gap in DD-RSH-CAM, with spin–orbit coupling: 1.72 eV, indirect, from the zone-boundary point k = (0.5, 0.5, 0) to Γ. The least direct gap is 1.87 eV, at Γ. Without the coupling the band gap is the same. Here k is in the reciprocal axes of the conventional cell."]}, "run_times": {"this_calculation": ["r²SCAN DFPT permittivity and Born charges with their ground state (7 atoms, 147 k-points, 1,176-point k-mesh for the density and further k-points of its own for the field's response): 36 s on 16 vCPUs (AMD EPYC).", "RPA@r²SCAN dielectric matrix at one q-point with its ground state (7 atoms, 9 k-points, 809 empty bands, 150 eV screening cutoff): 16 s on 16 vCPUs (AMD EPYC).", "DD-RSH-CAM single point (7 atoms, 72 k-points): 14 s on 16 vCPUs (AMD EPYC).", "DD-RSH-CAM's screened stand-in single point with band energies (7 atoms, 72 k-points, bands at 2 k-points): 26 s on 16 vCPUs (AMD EPYC).", "r²SCAN+SOC single point with band energies (7 atoms, 75 k-points, with a search for the band edges over many further k-points): 5 s on 16 vCPUs (AMD EPYC).", "DD-RSH-CAM+SOC single point (7 atoms, 72 k-points): 2.2 min on 16 vCPUs (Intel Xeon).", "Together these used 61 vCPU-minutes."]}}